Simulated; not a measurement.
{"formula": "CsAl(SeO4)2", "space_group": "C2/m", "property": "spin–orbit splittings at the band edges", "method": {"name": "r²SCAN with spin–orbit coupling", "program": "dft", "known_error": "In our tests on 11 semiconductors with no atom heavier than tellurium, r²SCAN's split-off energies were typically 5% under the measured ones (in Carrier and Wei, arXiv:cond-mat/0403409), while its gaps are usually too narrow, and its spin splittings have had only one test against measurement (Sakano et al., arXiv:1205.3005)."}, "notes": ["The bands, and so the gap, were made self-consistent with spin–orbit coupling, with no atom moved.", "The crystal has an inversion, which with time reversal keeps every level twofold, so no band's spins are split.", "Coordinates of k are in the reciprocal axes of the conventional cell.", "The remaining notes are on the crystal's structure and ground state.", "The gap in r²SCAN is typically 20 to 30% too narrow, by our tests."], "structure": {"cell": {"a": 8.281, "b": 5.298, "c": 8.78, "beta": 96.19}, "sites": [["Cs", "2a", 0, 0, 0], ["Al", "2c", 0, 0, 0.5], ["Se", "4i", 0.3744, 0, 0.675], ["O", "4i", 0.2265, 0, 0.5348], ["O", "4i", 0.3201, 0, 0.8462], ["O", "8j", 0.0097, 0.2494, 0.3439]], "relaxed_in": "r²SCAN", "starting_structure": "a calculated one from the Open Quantum Materials Database"}, "values": {"r²SCAN_gap_without_the_coupling_eV": 4.31, "r²SCAN_gap_with_the_coupling_eV": 4.31, "valence_top_at": "zone-boundary point k = (1, 0, 0)", "conduction_bottom_at": "Γ", "valence_spin_splitting_meV": 0, "valence_spin_splitting_coefficient_α_eV_Å": 0, "conduction_spin_splitting_meV": 0, "conduction_spin_splitting_coefficient_α_eV_Å": 0}, "ground_state": {"method": "r²SCAN", "program": "dft", "energy_above_hull_meV_per_atom": 0, "magnetic_order": "none"}, "notes_on_the_results": {"notes": ["Without the coupling, neither edge is a threefold level that lies clear of the other bands, so no split-off energy is given."]}, "run_times": {"this_property": ["r²SCAN+SOC single point with band energies (12 atoms, 50 k-points, with a search for the band edges over many further k-points): 13 s on 16 vCPUs (Intel Xeon)."]}}